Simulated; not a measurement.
{"formula": "ScCr4Al8", "space_group": "I4/mmm", "property": "relaxed structure and formation energy", "method": {"name": "r²SCAN", "program": "dft", "known_error": "On magnetic metals in our tests, it missed measured formation enthalpies by 0.08 eV per atom and volumes by 2% on average. Its competing phases and elements may have used any of our builds. Put on one zero, their energies agreed within 0.13 meV per atom in nine of ten, but about one magnetic run in fifty ended in another state."}, "notes": ["A learned potential took the relaxation's first steps, and DFT finished it. No distortion of lower symmetry was looked for, except any that an order of spins or orbitals brings, so the crystal may be unstable against one.", "The hull is built from a list of measured and predicted phases of these elements, in the same method. Most of those were relaxed by a learned potential and then loosely by DFT, which in a few left the potential's cell as it was.", "In our tests the cohesive energies of 22 transition metals missed by 0.4 eV per atom on average, and a compound carries its elements' errors in proportion.", "The states at the Fermi level are averaged over about 0.1 eV.", "A label such as Al1 counts that element's sites, in the structure's order.", "Our list of phases has no other structure of this formula, so none was compared.", "r²SCAN puts the magnetic metals Cr, Fe and Co too low in energy beside many of their compounds, so one that has been made can seem unstable, most of all where that element is among its competing phases. In our tests, the formation energies of CoSb, Co₂P, Zr₂Co, HfCo₂, FeGe, FeSi and Cr₃Si lay about 0.1 to 0.2 eV per atom above measured ones, but those of Pt's alloys with Cr or Fe (CrPt₃, FePt, FePt₃ and Fe₃Pt) lay about as far below.", "r²SCAN can give a metal moments that are too large, or that the real one lacks, and can choose the wrong order."], "values": {"formation_energy_eV_per_atom": -0.265, "energy_above_hull_meV_per_atom": 39, "cohesive_energy_eV_per_atom": 3.86, "band_gap_eV": 0.0, "states_at_fermi_level_per_eV_per_atom": 0.32, "unenhanced_sommerfeld_coefficient_mJ_per_K2_per_mol_of_atoms": 0.76, "density_g_per_cm3": 3.8, "volume_Å3_per_atom": 15.77, "magnetic_order": "antiferromagnetic", "kind_of_order_is_decided_in_this_method": true, "net_moment_μB_per_formula_unit": 0.0, "dimensions_of_bonding": 3, "is_polar": false, "nearest_neighbours_Å": {"Cr–Cr": 2.58, "Cr–Al": 2.59, "Sc–Al": 3.08}, "neighbours": {"Sc": "12 Al (4 at 3.08 and 8 at 3.25 Å) and 8 Cr at 3.41 Å", "Cr": "2 Cr at 2.58 Å, 8 Al (4 at 2.59 and 4 at 2.71 Å) and 2 Sc at 3.41 Å [icosahedron]", "Al1": "4 Cr at 2.71 Å, 9 Al (5 at 2.75 to 2.83 and 4 at 3.23 Å) and 1 Sc at 3.08 Å", "Al2": "4 Cr at 2.59 Å, 6 Al (2 at 2.80, 2 at 2.81 and 2 at 2.83 Å) and 2 Sc at 3.25 Å [distorted icosahedron]"}, "lowest_mixture_of_other_formulas": [{"formula": "CrAl", "space_group": "Pm-3m", "share_of_atoms": 0.538, "formation_energy_eV_per_atom": -0.232, "structure_is_by_analogy": true}, {"formula": "ScAl3", "space_group": "Pm-3m", "share_of_atoms": 0.308, "formation_energy_eV_per_atom": -0.481, "structure_is_from": "the Materials Project"}, {"formula": "CrAl3", "space_group": "I4/mmm", "share_of_atoms": 0.154, "formation_energy_eV_per_atom": -0.201, "structure_is_from": "the Materials Project"}], "energy_above_that_mixture_meV_per_atom": 39}, "structure": {"cell": {"a": 8.918, "c": 5.155}, "sites": [["Sc", "2a", 0, 0, 0], ["Cr", "8f", 0.25, 0.25, 0.25], ["Al", "8i", 0.3458, 0, 0], ["Al", "8j", 0.2773, 0.5, 0]], "relaxed_in": "r²SCAN", "before_relaxation": {"source": "a guess, made by putting other elements into another crystal's structure, and relaxing or resizing it with learned potentials", "space_group": "I4/mmm", "cell": {"a": 8.796, "c": 4.991}, "sites": [["Sc", "2a", 0, 0, 0], ["Cr", "8f", 0.25, 0.25, 0.25], ["Al", "8i", 0.3365, 0, 0], ["Al", "8j", 0.2823, 0.5, 0]]}}, "notes_on_the_results": {"notes": ["The formation energy is relative to hcp Sc (ferromagnetic in r²SCAN, unlike the real metal; the moments lower that metal by about 40 meV per Sc atom), antiferromagnetic bcc Cr and fcc Al.", "The relaxed crystal is itself among the listed phases, one built by analogy with a form of ScMn₄Al₈."]}, "run_times": {"relaxation_and_ground_state": ["The learned potential PET-OMat, first guess at the structure, which DFT may not use (13 atoms): 10 s on 4 vCPUs (AMD EPYC).", "r²SCAN single point, 7 runs (13 atoms): from 7 s (45 k-points, spin-polarised) to 19 s (256 k-points, spin-polarised, light settings) on 4 vCPUs (AMD EPYC), summing to 90 s.", "r²SCAN single point, 22 runs (spin-polarised): from 6 s (13 atoms, 256 k-points, light settings) to 35 s (26 atoms, 128 k-points, light settings) on 16 vCPUs (AMD EPYC), summing to 5.7 min.", "r²SCAN relaxation, 6 runs (spin-polarised): from 10 s (13 atoms, 180 k-points, 5 steps) to 47 s (26 atoms, 120 k-points, 8 steps) on 16 vCPUs (AMD EPYC), summing to 2.7 min.", "r²SCAN single point with band energies (26 atoms, 250 k-points, bands at 77 k-points, spin-polarised): 42 s on 16 vCPUs (AMD EPYC).", "Together these used 2.5 vCPU-hours."]}}